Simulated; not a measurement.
{"formula": "MnFeAl2", "space_group": "Pmmm", "property": "surface energy and work function", "of": {"face": "(0 0 1)", "terminations": ["Al, with Fe at 1.34 Å beneath it as cut", "Mn, with Al at 1.46 Å beneath it as cut"]}, "method": {"name": "r²SCAN on a slab", "program": "dft", "known_error": "In our r²SCAN tests on four faces of Fe and Ni, work functions were 0.25 to 1.0 eV too low, and Fe's mean surface energy matched measurement; other magnets' are untested."}, "notes": ["The slab was started in the crystal's magnetic order, and no other was tried at the face.", "The surface stress is rough: in our test on one face of a metal, it went from 0.8 to 1.9 N/m with the mesh and the thickness.", "The moments are sizes, for each element's outermost atoms, however deep those lie. Each is within a sphere whose radius is about 0.4 of its atom's shortest bond, so a change in that bond at the face changes the value by that alone.", "The cut breaks 42.2 Mn–Al (2.64 Å), 10.6 Al–Al (2.91 Å) and 10.6 Mn–Fe (2.80 Å) bonds per nm², for the two new faces together.", "The slab's two sides differ, so its energy and stress are their means, and any pair of numbers is in the order of the terminations.", "The slab is bare and stoichiometric. A learned potential (PET-OMat) chose its cut and starting positions, from which r²SCAN relaxed it, with its middle held. A reconstruction may have been missed, and no other thickness was tried.", "The remaining notes are on the crystal's structure and ground state.", "r²SCAN puts the magnetic metals Cr, Fe and Co too low in energy beside many of their compounds, so one that has been made can seem unstable, most of all where that element is among its competing phases.", "r²SCAN can give a metal moments that are too large, or that the real one lacks, and can choose the wrong order."], "caution": "The crystal's structure or ground state is in some doubt; see the notes after the results.", "values": {"mean_surface_energy_J_per_m2": 1.96, "work_function_eV": [3.66, 4.19], "mean_tensile_surface_stress_averaged_over_directions_N_per_m": 2.0, "outer_atoms_move_out_from_slab_middle_A": [{"Al": -0.05}, {"Mn": 0.11}], "moment_within_spheres_of_topmost_atoms_μB": [{"Fe": 2.14, "Mn": 3.34}, {"Fe": 2.23, "Mn": 4.04}], "their_moment_within_spheres_in_the_crystal_μB": [{"Fe": 2.18, "Mn": 3.29}, {"Fe": 2.18, "Mn": 3.29}]}, "structure": {"cell": {"a": 2.785, "b": 3.403, "c": 5.592}, "sites": [["Mn", "1a", 0, 0, 0], ["Fe", "1c", 0, 0, 0.5], ["Al", "2t", 0.5, 0.5, 0.2605]], "relaxed_in": "r²SCAN", "starting_structure": "a calculated one from the Alexandria database", "slab": {"atoms": 16, "thickness_A": 11.2, "surface_cell": {"a": 3.4, "b": 5.57, "gamma": 90.0}}}, "ground_state": {"method": "r²SCAN", "program": "dft", "energy_above_hull_meV_per_atom": 29, "magnetic_order": "antiferromagnetic"}, "notes_on_the_results": {"notes": ["Another cut of this face gives 1.99 J/m².", "The remaining notes are on the crystal's structure and ground state.", "The crystal's relaxation began in space group P4/mmm with 4 atoms in the primitive cell, and didn't keep that symmetry.", "The crystal lies 29 meV per atom above another structure of this formula, one from our own calculations in space group I4/mmm.", "Against the structure on which the magnetic orders were first compared, the lowest one's relaxation strains the crystal by up to 11.0%."]}, "run_times": {"this_property": ["The learned potential PET-OMat, first guess at the structure, which DFT may not use (8 atoms): 11 s on 4 vCPUs (AMD EPYC).", "The learned potential PET-OMat, screening and relaxations of candidate slabs, 3 runs (at most 96 atoms): from 25 s (1 face) to 1.7 min (12 faces) on 16 vCPUs (AMD EPYC), summing to 2.8 min.", "r²SCAN relaxation in a fixed cell, 5 runs (spin-polarised, cell with vacuum): from 20 s (16 atoms, 77 k-points, 4 steps) to 59 s (32 atoms, 49 k-points, 7 steps) on 16 vCPUs (AMD EPYC), summing to 3.4 min.", "r²SCAN single point, 9 runs (spin-polarised): from 15 s (8 atoms, 2,000 k-points) to 59 s (32 atoms, 100 k-points, cell with vacuum) on 16 vCPUs (AMD EPYC), summing to 5.2 min.", "Together these used 3.1 vCPU-hours.", "These runs were for 5 cuts of its faces together."]}}